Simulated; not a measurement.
{"formula": "NaBa4Al2B8O18Cl3", "space_group": "P4_2nm", "property": "effective masses", "method": {"name": "r²SCAN without spin–orbit coupling or phonons, as the bare bands' conductivity masses, averaged over each edge's carriers at 300 K", "program": "The DFT code and BoltzTraP2 26.3.1", "known_error": "In our tests against HSE06 with spin–orbit coupling, r²SCAN's mean masses were 8% off for the electrons of 12 semiconductors and 13% off for the holes of nine, which were mostly too light."}, "notes": ["A carrier's mass is the harmonic mean over directions.", "The distance to the next band is the least at one k-point, among the states within 0.1 eV of the edge.", "Values are capped at 50 mₑ. A heavier mass is only rough, and the interpolation's noise can make it far too light.", "The remaining notes are on the crystal's structure and ground state.", "The gap in r²SCAN is typically 20 to 30% too narrow, by our tests."], "values": {"electron_mass_mₑ": 0.6, "electron_masses_by_direction_mₑ": {"in the ab plane": 0.59, "along c": 0.64}, "electron_density_of_states_mass_mₑ": 0.59, "effective_density_of_conduction_states_at_300_K_per_cm3": 1.1e+19, "conduction_bottom_at": "Γ", "distance_to_the_next_conduction_band_eV": 0.39, "hole_mass_mₑ": 1.5, "hole_masses_by_direction_mₑ": {"in the ab plane": "over 50", "along c": 0.51}, "hole_density_of_states_mass_mₑ": 6.0, "effective_density_of_valence_states_at_300_K_per_cm3": 3.7e+20, "valence_top_at": "Γ", "distance_to_the_next_valence_band_eV": 0.0}, "structure": {"cell": {"a": 12.113, "c": 6.845}, "sites": [["Na", "2a", 0, 0, 0.0013], ["Ba", "8d", 0.0196, 0.2787, 0.3283], ["Al", "4c", 0.2053, 0.2053, 0.8214], ["B", "4c", 0.2701, 0.2701, 0.1941], ["B", "4c", 0.3189, 0.3189, 0.5262], ["B", "8d", 0.0312, 0.768, 0.7897], ["O", "4c", 0.2008, 0.2008, 0.0779], ["O", "4c", 0.2497, 0.2497, 0.4027], ["O", "4c", 0.3013, 0.3013, 0.7303], ["O", "8d", 0.0598, 0.801, 0.9764], ["O", "8d", 0.0749, 0.2406, 0.731], ["O", "8d", 0.1116, 0.7463, 0.6534], ["Cl", "2a", 0, 0, 0.3895], ["Cl", "4b", 0, 0.5, 0.06]], "relaxed_in": "r²SCAN", "starting_structure": "a measured one from the Crystallography Open Database"}, "ground_state": {"method": "r²SCAN", "program": "dft", "energy_above_hull_meV_per_atom": 0, "magnetic_order": "none"}, "notes_on_the_results": {"notes": ["Holes, whose edge lies at Γ: 630 mₑ in the ab plane and 0.51 along c, with a harmonic mean of 1.53. Their density-of-states mass, with all bands and valleys, is 6.01 mₑ. At the edge's own wavevector, the next band lies 0.01 eV lower. Among the states within 0.1 eV of the edge, that vertical distance falls to zero."]}, "run_times": {"this_property": ["r²SCAN single point with band energies, 7 runs (72 atoms, 12 k-points): from 17 s (bands at 1 k-point) to 8.7 min (bands at 320 k-points) on 16 vCPUs (AMD EPYC), summing to 21 min.", "BoltzTraP2, band interpolation and Boltzmann transport (72 atoms, 4 bands, 141 irreducible k-points): 4 s on 4 vCPUs (AMD EPYC).", "Together these used 5.7 vCPU-hours."]}}